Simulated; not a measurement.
{"formula": "C18H20CuN6O10", "space_group": "P-1", "property": "orbital make-up of the electronic states", "method": {"name": "r²SCAN+rVV10, with Löwdin's projections of the states", "program": "our DFT code", "known_error": "In our tests on 61 crystals, our DFT code and VASP agreed within 0.05 eV on a centre and 1 point on a share nine times in ten, but another choice of orbitals often changes a share by 10 to 60% of itself, and typically moves a centre by 0.1 eV, or by 0.3 for an early metal's d and 0.7 for a metal's p."}, "notes": ["Our DFT code projects the states on free atoms' orbitals, made orthogonal by Löwdin's method, and our own script averages over energy, so counts and shares are approximate.", "A shell's centre is the mean energy of the middle 80% of its filled states, over all its element's atoms, and its marks are the means around their 10% and 90% points. Its count includes its share of the bonds, so a formally empty shell has one too.", "What a shell has below the lowest energy that is counted, as in the 2s bands of N, O and F, is left out, so its count can be short.", "Energies are from the valence-band top, and states are counted down to −12 eV. A shell may have gaps between its marks, so its centre is a mean and needn't be a level. Weight in a distant band can pull a mark far out, and the centre too.", "The shares of the highest filled and the lowest empty state are means over any states that are degenerate with them. Those within 0.3 eV can differ, since a flatter band nearby can outweigh that state.", "The rest of the states lies in shells that aren't named, such as most elements' outer s, or in no orbital, as between the atoms. Most metals' empty p shells aren't projected on, so their neighbours' counts and shares take in part of that weight.", "The remaining notes are on the crystal's structure and ground state.", "r²SCAN binds monovalent Cu in oxides too weakly against divalent Cu and the metal, by about 0.1 eV for each Cu atom in our test against measurement. So it makes Cu₂O unstable against CuO and Cu, though the real one is stable.", "Without a U, the gap in r²SCAN+rVV10 of a compound with moments on an open d shell can be several times too narrow.", "r²SCAN+rVV10 can choose the wrong magnetic order, or give one to a crystal that really has none."], "caution": "The crystal's structure or ground state is in some doubt; see the notes after the results.", "structure": {"cell": {"a": 6.081, "b": 7.591, "c": 12.299, "alpha": 76.86, "beta": 88.1, "gamma": 70.33}, "sites": [["Cu", "1a", 0, 0, 0], ["C", "2i", 0.1168, 0.4762, 0.3758], ["C", "2i", 0.1523, 0.6884, 0.6436], ["C", "2i", 0.17, 0.1679, 0.5008], ["C", "2i", 0.2653, 0.2153, 0.9055], ["C", "2i", 0.3263, 0.8736, 0.2456], ["C", "2i", 0.37, 0.7146, 0.9033], ["C", "2i", 0.3749, 0.0235, 0.8763], ["C", "2i", 0.4367, 0.0206, 0.1918], ["C", "2i", 0.4361, 0.3277, 0.1625], ["O", "2i", 0.0926, 0.2271, 0.969], ["O", "2i", 0.1514, 0.8664, 0.2033], ["O", "2i", 0.2921, 0.4925, 0.4171], ["O", "2i", 0.3498, 0.3425, 0.8691], ["O", "2i", 0.4279, 0.7683, 0.3414], ["N", "2i", 0.044, 0.3285, 0.4115], ["N", "2i", 0.2805, 0.8897, 0.922], ["N", "2i", 0.3411, 0.1965, 0.2107], ["H", "2i", 0.0105, 0.5869, 0.3059], ["H", "2i", 0.091, 0.8134, 0.6809], ["H", "2i", 0.0468, 0.1366, 0.5625], ["H", "2i", 0.2296, 0.5603, 0.7096], ["H", "2i", 0.2839, 0.7045, 0.5832], ["H", "2i", 0.2531, 0.041, 0.4668], ["H", "2i", 0.2866, 0.6102, 0.9383], ["H", "2i", 0.3021, 0.2033, 0.54], ["H", "2i", 0.3592, 0.6564, 0.3718], ["H", "2i", 0.359, 0.4718, 0.1761]], "relaxed_in": "r²SCAN+rVV10", "starting_structure": "a measured one from the Crystallography Open Database"}, "values": {"filled_shells": {"Cu 3d": {"electrons_per_atom": 9.2, "centre_eV": -2.18, "lower_mark_eV": -4.7, "upper_mark_eV": -0.7}, "C 2p": {"electrons_per_atom": 2.4, "centre_eV": -5.91, "lower_mark_eV": -9.2, "upper_mark_eV": -2.5}, "O 2p": {"electrons_per_atom": 4.7, "centre_eV": -4.0, "lower_mark_eV": -8.0, "upper_mark_eV": -1.2}, "N 2p": {"electrons_per_atom": 3.1, "centre_eV": -4.86, "lower_mark_eV": -8.8, "upper_mark_eV": -1.2}, "H 1s": {"electrons_per_atom": 0.6, "centre_eV": -5.9, "lower_mark_eV": -9.4, "upper_mark_eV": -2.9}}, "shares_within_0.3_eV_of_the_valence_band_top_percent": {"O 2p": 38, "Cu 3d": 31, "N 2p": 16, "C 2p": 5, "H 1s": 1, "the rest": 9}, "shares_within_0.3_eV_of_the_conduction_band_bottom_percent": {"N 2p": 32, "C 2p": 28, "Cu 3d": 22, "O 2p": 12, "the rest": 5}, "shares_of_the_highest_filled_state_percent": {"O 2p": 38, "Cu 3d": 29, "N 2p": 18, "C 2p": 5, "H 1s": 1, "the rest": 9}, "shares_of_the_lowest_empty_state_percent": {"Cu 3d": 58, "O 2p": 19, "N 2p": 11, "C 2p": 4, "H 1s": 1, "the rest": 8}, "other_spins_edge_below_the_valence_band_top_eV": 0.39, "other_spins_edge_above_the_conduction_band_bottom_eV": 0.16, "top_and_bottom_have_opposite_spins": true}, "ground_state": {"method": "r²SCAN+rVV10", "program": "our DFT code", "energy_above_hull_meV_per_atom": 226, "magnetic_order": "ferromagnetic", "kind_of_order_is_decided_in_this_method": false}, "notes_on_the_results": {"notes": ["The remaining notes are on the crystal's structure and ground state.", "Its volume ends 7% smaller than in the measured structure from which it began. The calculation leaves out thermal and zero-point expansion.", "The magnetic order is undecided, since the lowest states are too close to rank with confidence.", "The gap depends on the order: in r²SCAN+rVV10 and on the same k-points, another state, with opposed spins and no net moment, has a gap that is 0.05 eV wider."]}, "run_times": {"this_property": ["Our DFT code, r²SCAN+rVV10 single point with density of states (55 atoms, 60 k-points, 400-point k-mesh for the density of states, spin-polarised): 6.1 min on 16 vCPUs (AMD EPYC)."]}}